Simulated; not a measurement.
{"material": "amorphous Fe₄₁Co₃₈P₂₁", "nominal_atomic_percent": {"Co": 38.0, "Fe": 41.0, "P": 21.0}, "how_its_cells_were_made": "The learned potential PET-OMat-S 1.0 cooled 4 melts of about 100 atoms (starting temperature 1500 to 1600 K) at 17 K/ps, with its pressure corrected to DFT's, to 45% of their starting temperature, and then to 300 K in a few ps. VASP, in r²SCAN at one k-point, with collinear spin from a ferromagnetic start, then relaxed each glass's atoms and volume at 0 K. So fast a quench leaves more disorder than a real glass has, and the composition may really crystallise or unmix.", "cell": "Number 2 of 4. One cell's values scatter about the glass's.", "atoms_in_the_cell": {"Co": 39, "Fe": 42, "P": 21}, "structure": {"method": "A learned potential's quench, relaxed in r²SCAN by VASP.", "cubic_cell_side_angstrom": 10.488, "positions_angstrom": {"Co": [[6.75, 8.6, 7.1], [3.28, 3.11, 8.47], [1.16, 8.75, 2.25], [3.4, 0.59, 8.43], [2.28, 0.48, 1.61], [4.9, 2.52, 6.08], [2.56, 5.65, 7.9], [10.05, 9.19, 4.11], [7.82, 6.8, 2.78], [6.46, 0.57, 3.26], [4.35, 1.53, 10.39], [2.14, 9.68, 4.61], [9.14, 0.93, 3.46], [5.56, 2.11, 8.23], [3.19, 2.91, 1.58], [0.51, 2.29, 1.99], [8.84, 4.93, 8.48], [5.31, 4.61, 5.02], [9.67, 6.49, 6.63], [5.05, 3.91, 10.29], [9.82, 3.45, 6.36], [8.02, 9.28, 2.52], [7.0, 4.41, 2.92], [0.48, 3.23, 8.61], [7.84, 0.25, 8.11], [1.51, 10.01, 7.0], [9.57, 1.53, 10.21], [7.69, 4.12, 0.27], [6.95, 1.61, 10.02], [3.05, 1.21, 6.01], [2.19, 4.46, 10.17], [9.44, 9.28, 6.64], [4.24, 9.08, 2.52], [5.95, 10.09, 0.88], [2.37, 1.96, 3.8], [8.68, 5.03, 4.76], [8.22, 9.62, 10.31], [7.13, 3.47, 6.56], [10.36, 8.12, 10.45]], "Fe": [[10.19, 10.36, 1.24], [8.54, 2.65, 1.88], [8.63, 7.51, 8.54], [7.0, 2.56, 4.41], [6.07, 2.39, 1.56], [0.86, 6.34, 1.3], [1.39, 5.87, 5.53], [0.75, 3.97, 4.12], [0.57, 1.33, 5.42], [10.14, 0.99, 7.8], [0.33, 5.94, 9.38], [4.72, 7.45, 8.21], [10.17, 3.92, 0.19], [7.17, 5.86, 6.89], [8.21, 7.68, 5.29], [5.59, 10.24, 8.84], [8.6, 1.38, 5.98], [4.71, 2.55, 3.71], [5.29, 7.08, 5.87], [0.86, 7.81, 7.96], [2.19, 3.49, 6.13], [2.4, 7.33, 9.86], [10.34, 6.67, 3.85], [4.96, 4.7, 7.6], [4.43, 0.31, 4.44], [6.32, 0.55, 6.21], [6.61, 6.14, 9.28], [8.76, 6.25, 0.37], [6.23, 8.86, 4.39], [3.56, 9.73, 0.08], [9.49, 4.81, 2.39], [2.37, 7.06, 3.67], [1.28, 10.02, 9.77], [3.4, 5.61, 1.37], [1.69, 1.93, 10.25], [4.39, 9.59, 6.64], [6.23, 5.83, 1.16], [4.91, 7.67, 0.3], [5.0, 6.56, 3.17], [2.77, 7.72, 6.31], [8.49, 2.56, 8.34], [3.07, 4.6, 3.77]], "P": [[9.61, 7.9, 2.06], [6.76, 3.96, 8.75], [9.26, 2.96, 4.2], [3.59, 5.56, 5.95], [9.77, 9.54, 8.83], [1.47, 4.28, 1.97], [8.11, 10.0, 4.82], [6.8, 6.06, 4.54], [6.24, 8.17, 2.05], [6.65, 8.36, 9.5], [0.81, 0.36, 3.26], [2.89, 7.77, 1.48], [4.39, 0.82, 2.11], [0.62, 8.12, 5.62], [4.02, 8.48, 4.62], [4.05, 5.71, 9.56], [4.9, 4.28, 2.29], [2.93, 8.92, 8.36], [1.7, 1.7, 7.66], [7.89, 0.63, 1.39], [0.55, 4.98, 7.38]]}}, "density": {"method": "The volume that VASP's r²SCAN gave after the learned potential's quench.", "known_error": "Against 31 measured amorphous metals it was 3% high on average, and its root-mean-square error in a change was 9%.", "g_per_cm3": 7.62}}